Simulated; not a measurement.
{"formula": "CoFeAlO4", "space_group": "P4_122", "property": "piezoelectric response", "method": {"name": "r²SCAN+U (U = 2.3 eV on Co and 2.5 eV on Fe), from the Berry phases and stresses of strained cells, the Born charges and the vibrations at Γ, at 0 K, with those charges from Berry phases, and with the electronic permittivity in HSE06, in its magnetic order", "program": "dft", "known_error": "In our tests of r²SCAN on three crystals like wurtzite, d₃₃ was 2 to 20% from the measured one, and a soft crystal's coefficients, or those whose electrons' and atoms' parts largely cancel, can be much further off; none of those tests was on a magnet."}, "notes": ["Perturbation theory here doesn't take r²SCAN with spin, so the electronic permittivity, on which k² and g rest in part, is HSE06's. In our tests HSE06's electronic permittivity was 5% below the measured one in MnO, and 7 to 25% below PBEsol+U's in four oxides.", "The coefficients are the independent ones of one domain, in Voigt's notation, with x along a and y in the plane of a and b. e is for a held strain, and d for a free crystal. Both change sign in the inverted crystal.", "The remaining notes are on the crystal's structure and ground state.", "In our tests on oxides, the gap in r²SCAN with a U missed measured ones by 0.5 eV on average, and was about as often too wide as too narrow.", "r²SCAN+U can choose the wrong magnetic order, or give one to a crystal that really has none."], "caution": "Some of these results are doubtful; see the notes after them.", "structure": {"cell": {"a": 5.865, "c": 8.25}, "sites": [["Co", "4c", 0.2509, 0.2509, 0.375], ["Fe", "4a", 0, 0.2573, 0], ["Al", "4b", 0.5, 0.2576, 0], ["O", "8d", 0.032, 0.2622, 0.7546], ["O", "8d", 0.2622, 0.4801, 0.9812]], "relaxed_in": "r²SCAN+U (U = 2.3 eV on Co and 2.5 eV on Fe)", "starting_structure": "a calculated one from the Open Quantum Materials Database"}, "values": {"largest_longitudinal_e_C_per_m2": 0.0, "largest_longitudinal_d_pC_per_N": 0.0, "largest_shear_d_pC_per_N": 0.1, "size_of_hydrostatic_d_pC_per_N": 0.0, "largest_longitudinal_g_mV_m_per_N": 0.0, "largest_thickness_coupling_k2_percent": 0.0, "largest_shear_thickness_coupling_k2_percent": 0.0, "largest_clamped_film_e31f_C_per_m2": 0.02, "largest_harvesting_figure_GPa": 0.0, "e_C_per_m2": {"e14": 0.02}, "d_pC_per_N": {"d14": 0.1}, "elastic_constants_GPa": {"C11": 333, "C12": 100, "C13": 160, "C33": 264, "C44": 116, "C66": 54.0}}, "ground_state": {"method": "r²SCAN+U", "program": "dft", "energy_above_hull_meV_per_atom": 11, "magnetic_order": "ferrimagnetic"}, "notes_on_the_results": {"notes": ["Its symmetry allows a shear response alone, and no longitudinal one. Of e₁₄, 0.00 comes from the electrons with the atoms held, and +0.02 from the atoms' shifts.", "A plate's most nearly longitudinal thickness vibration has a coupling k² of under 0.1%, however the plate is cut. A shear thickness vibration's k² is under 0.1% in any cut.", "In a film that its substrate holds in the plane, the transverse coefficient e₃₁,f, which is the charge on its faces for a stretch in the plane, is up to 0.02 C/m² in size, with the film's normal along (x, y, z) = (0.36, 0.93, 0.12). The harvesting figure e₃₁,f²/ε is under 0.1 GPa.", "The largest shear coefficient of any cut is 0.1 pC/N in size, with the field along any direction normal to c, and the shear in the plane normal to the field. The crystal isn't polar, so an equal pressure on all sides gives no polarisation.", "No total e here reaches 0.1 C/m², and two programs' values can differ by 0.02 C/m², so e and the figures that follow from it are rough.", "For comparison, the crystal was relaxed again and calculated wholly in PBEsol, with a U of 3.32 eV on Co and 3.5 eV on Fe. Its volume there is 0.4% smaller. Its gap on the k-mesh is then 1.20 eV. That gives a largest longitudinal e of 0.00 C/m² and d of 0.0 pC/N. That relaxation, and any run in PBEsol with phonons or Berry phases, count in this record's times, but not in its values."]}, "run_times": {"this_property": ["r²SCAN+U finite-difference Γ-point phonons with their ground state (28 atoms, 64 k-points, spin-polarised): 9.6 min on 16 vCPUs (AMD EPYC).", "r²SCAN+U single point with Berry-phase polarisation, 26 runs (28 atoms, spin-polarised): from 18 s to 62 s (both of those: 100 k-points) on 16 vCPUs (AMD EPYC), summing to 20 min.", "r²SCAN+U single point with Berry-phase polarisation (28 atoms, 75 k-points, spin-polarised): 50 s on 4 vCPUs (AMD EPYC).", "HSE06 single point (28 atoms, 3×3×3 k-mesh, spin-polarised): 4.2 min on 16 vCPUs (AMD EPYC).", "HSE06 DFPT permittivity and Born charges with their ground state (28 atoms, 3×3×3 k-mesh, further k-points of its own for the field's response, spin-polarised): 4.2 min on 32 vCPUs (AMD EPYC).", "PBEsol+U single point, 3 runs (28 atoms, spin-polarised): from 21 s (36 k-points) to 64 s (150 k-points) on 4 vCPUs (AMD EPYC), summing to 1.8 min.", "PBEsol+U search for the lowest filling of the orbitals (28 atoms, 8 k-points, spin-polarised, light settings): 40 s on 4 vCPUs (AMD EPYC).", "PBEsol+U relaxation (28 atoms, 36 k-points, spin-polarised, 5 steps): 19 s on 16 vCPUs (AMD EPYC).", "PBEsol+U single point with band energies, 2 runs (28 atoms, 150 k-points, spin-polarised): 25 s (bands at 14 k-points) and 45 s (bands at 66 k-points) on 16 vCPUs (AMD EPYC).", "PBEsol+U DFPT Γ-point phonons, permittivity and Born charges with their ground state (28 atoms, 64 k-points, further k-points of its own for the field's response, spin-polarised): 3.7 min on 16 vCPUs (AMD EPYC).", "PBEsol+U single point with Berry-phase polarisation (28 atoms, 144 k-points, spin-polarised): 52 s on 4 vCPUs (AMD EPYC).", "PBEsol+U single point with Berry-phase polarisation, 4 runs (28 atoms, 144 k-points, spin-polarised): 26 to 52 s each on 16 vCPUs (AMD EPYC), summing to 2.4 min.", "Together these used 13 vCPU-hours."]}}